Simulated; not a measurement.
{"formula": "CdPtBr5", "space_group": "C2/c", "property": "orbital make-up of the electronic states", "method": {"name": "r²SCAN+rVV10, with Löwdin's projections of the states", "program": "our DFT code", "known_error": "In our tests on 61 crystals, our DFT code and VASP agreed within 0.05 eV on a centre and 1 point on a share nine times in ten, but another choice of orbitals often changes a share by 10 to 60% of itself, and typically moves a centre by 0.1 eV, or by 0.3 for an early metal's d and 0.7 for a metal's p."}, "notes": ["Our DFT code projects the states on free atoms' orbitals, made orthogonal by Löwdin's method, and our own script averages over energy, so counts and shares are approximate.", "The values leave out spin–orbit coupling.", "The remaining notes are on the crystal's structure and ground state.", "The ground state leaves out spin–orbit coupling, which may narrow its gap.", "r²SCAN+rVV10 can choose the wrong magnetic order, or give one to a crystal that really has none."], "caution": "The crystal's structure or ground state is in some doubt; see the notes after the results.", "structure": {"cell": {"a": 9.832, "b": 8.581, "c": 10.003, "beta": 112.1}, "sites": [["Cd", "4e", 0, 0.0667, 0.25], ["Pt", "4c", 0.25, 0.25, 0], ["Br", "4e", 0, 0.7466, 0.25], ["Br", "8f", 0.0973, 0.3165, 0.1374], ["Br", "8f", 0.2063, 0.0298, 0.5174]], "relaxed_in": "r²SCAN+rVV10", "starting_structure": "a calculated one from the Alexandria database"}, "values": {"filled_shells": null, "shares_of_the_band_edges_percent": null}, "ground_state": {"method": "r²SCAN+rVV10", "program": "our DFT code", "energy_above_hull_meV_per_atom": 41, "magnetic_order": "antiferromagnetic"}, "notes_on_the_results": {"notes": ["A run for this analysis departs from the ground state's: the gap between the same k-points is 0.29 eV in place of 0.16. So one of the two isn't converged, or they are in different states. For that reason its figures, which follow, don't count as the crystal's values. Filled states per atom, of the shells that this analysis covers, with their centre, and in brackets their mean energies around the 10% and the 90% mark: Cd 4d, 10.0 electrons at −8.31 eV (−8.42 to −8.10); Pt 5d, 8.5 electrons at −3.35 eV (−5.33 to −1.07); Br 4p, 5.4 electrons at −2.82 eV (−5.29 to −1.12). Energies are from the valence-band top, and states are counted down to −12 eV, or −17 for Cd 4d and Br 4p. A shell may have gaps between its marks, and a little weight in a distant band can pull either one far out.", "A run for this analysis departs from the ground state's: the gap between the same k-points is 0.29 eV in place of 0.16. So one of the two isn't converged, or they are in different states. For that reason its figures, which follow, don't count as the crystal's values. States within 0.3 eV of the valence-band top: 57% Br 4p, 37% Pt 5d and 6% in other orbitals. The highest filled state itself is 57% Br 4p, 36% Pt 5d and 6% in other orbitals. States within 0.3 eV of the conduction-band bottom: 50% Br 4p, 44% Pt 5d and 6% in other orbitals. The lowest empty state itself is 47% Br 4p, 46% Pt 5d and 7% in other orbitals. The analysis covers only Cd 4d, Pt 5d and Br 4p, so any other shell, such as the s of Cd and Pt, counts among the other orbitals, however large its part.", "The remaining notes are on the crystal's structure and ground state.", "In r²SCAN+rVV10, a gap as narrow as this crystal's is often half the real one, or less."]}, "run_times": {"this_property": ["Our DFT code, r²SCAN+rVV10 single point with density of states, 3 runs (28 atoms, 252-point k-mesh for the density of states, spin-polarised): from 6.6 min to 9.1 min (both of those: 5×5×5 k-mesh) on 16 vCPUs (Intel Xeon), summing to 23 min."]}}